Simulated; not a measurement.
{"material": "amorphous Ta₅₂Ba₁₉La₁₇Ge₁₂ oxide", "nominal_atomic_percent": {"Ba": 6.37, "Ge": 4.02, "La": 5.7, "O": 66.5, "Ta": 17.42}, "how_its_cells_were_made": "The learned potential PET-MAD-S 1.6 cooled 6 melts of about 102 atoms (starting temperature 4100 to 4500 K) at 91 to 99 K/ps, with its pressure corrected to DFT's, to 45% of their starting temperature, and then to 300 K in a few ps. VASP, in r²SCAN+rVV10 without spin, then relaxed each glass's atoms and volume at 0 K. Springs kept the hot anions from pairing. So fast a quench leaves more disorder than a real glass has, and the composition may really crystallise or unmix.", "cell": "Number 2 of 6. One cell's values scatter about the glass's.", "atoms_in_the_cell": {"Ba": 7, "Ge": 4, "La": 5, "O": 65, "Ta": 17}, "structure": {"method": "A learned potential's quench, last relaxed in r²SCAN+rVV10 by our DFT code.", "cubic_cell_side_angstrom": 11.385, "positions_angstrom": {"Ba": [[10.96, 1.4, 8.33], [5.7, 4.27, 9.07], [11.01, 7.96, 6.17], [8.76, 2.9, 1.21], [10.39, 3.7, 5.12], [8.07, 9.93, 10.83], [8.74, 11.21, 3.98]], "Ge": [[3.0, 7.52, 7.64], [6.99, 3.16, 4.76], [5.72, 5.58, 2.89], [4.78, 0.37, 9.68]], "La": [[3.73, 2.71, 3.04], [0.64, 8.02, 10.82], [4.61, 8.3, 10.25], [1.42, 4.85, 8.81], [4.72, 8.85, 3.86]], "O": [[6.68, 8.89, 8.94], [3.67, 1.24, 6.96], [7.85, 7.95, 1.16], [8.62, 6.02, 4.48], [9.75, 11.34, 1.67], [3.83, 0.86, 1.29], [4.4, 10.54, 8.42], [3.14, 10.68, 4.86], [6.2, 10.27, 2.59], [2.25, 9.05, 7.25], [2.27, 6.42, 6.45], [7.68, 5.74, 8.24], [2.23, 1.91, 4.69], [1.49, 2.63, 9.63], [6.15, 1.85, 5.68], [8.64, 1.38, 7.06], [7.15, 10.43, 6.49], [5.24, 10.66, 11.08], [2.59, 9.39, 10.75], [10.5, 4.12, 8.99], [2.5, 7.04, 9.25], [11.19, 6.73, 8.92], [10.96, 3.94, 2.51], [8.27, 8.05, 6.76], [6.37, 0.88, 8.84], [6.44, 7.21, 3.26], [7.26, 5.35, 1.82], [3.21, 9.55, 2.07], [0.58, 7.74, 2.1], [3.54, 4.04, 7.67], [0.83, 9.93, 1.04], [7.25, 0.84, 0.59], [4.72, 7.55, 7.96], [1.55, 11.32, 2.86], [1.39, 11.35, 6.65], [9.09, 7.14, 10.35], [2.99, 0.39, 10.24], [10.66, 10.16, 10.36], [1.33, 0.97, 0.4], [2.5, 3.22, 1.17], [3.45, 7.03, 0.53], [3.06, 4.24, 5.01], [6.2, 6.94, 6.05], [2.19, 5.34, 2.63], [5.77, 4.16, 3.98], [8.34, 2.59, 3.89], [1.05, 3.19, 6.94], [8.41, 4.7, 10.61], [5.8, 1.7, 2.81], [2.36, 8.01, 4.13], [0.49, 5.94, 4.26], [3.27, 4.38, 10.48], [4.86, 9.44, 6.15], [0.33, 9.79, 4.42], [4.62, 2.12, 10.22], [6.1, 6.43, 10.69], [10.14, 1.5, 10.78], [9.09, 8.66, 3.75], [4.26, 6.36, 3.83], [7.48, 4.15, 6.13], [9.78, 6.3, 1.88], [0.97, 5.62, 0.42], [9.79, 5.79, 6.93], [10.87, 1.1, 4.85], [4.64, 4.78, 1.69]], "Ta": [[7.89, 6.09, 6.31], [7.74, 6.27, 0.09], [2.59, 10.79, 0.62], [8.41, 7.23, 2.93], [2.98, 5.29, 0.76], [6.96, 0.8, 7.06], [0.17, 5.63, 2.27], [6.4, 8.62, 7.14], [2.76, 2.31, 10.89], [5.78, 0.35, 1.53], [3.28, 10.68, 6.74], [2.5, 6.04, 4.49], [1.13, 0.3, 4.71], [1.39, 9.23, 2.92], [2.79, 2.89, 6.43], [9.54, 5.68, 8.96], [10.93, 0.11, 0.29]]}}, "density": {"method": "The volume that VASP's r²SCAN+rVV10 gave after the learned potential's quench.", "known_error": "It was 4% from the measured density (root mean square) in 45 oxide glasses and dense films.", "g_per_cm3": 6.82}, "thermal_conductivity": {"method": "Calculated by the harmonic theory of Allen and Feldman, in r²SCAN+rVV10 without spin, by our plane-wave PAW DFT code. That relaxed the cell's atoms again at its volume, to 0.003 eV/Å, and found its force constants by perturbation theory, at 500 eV and Γ. They were interpolated to 4×4×4 wavevectors, with the long-ranged forces of the Born charges. A mode's diffusivity sums its couplings to the others by the heat flux, and we gave that sum's delta function a Gaussian's standard deviation of 1 meV, which is four spacings of the lower half of the modes. The modes have Bose–Einstein statistics, and the structure is frozen at every temperature. Anharmonicity, the long free paths of sound waves, any electrons' heat and a film's interfaces are left out.", "known_error": "It usually reads low, and it failed its check on films. For about 55 bulk oxide glasses at room temperature, it gave a median 0.8 of the measured value, and 0.65 to 1.1 for eight in ten. About a quarter of those were measured as diffusivities, which we multiplied by our own heat capacities. For 19 oxide and nitride films the median was 0.8 too, but that range was 0.5 to 1.6, and it predicted the changes between one laboratory's films no better than assuming none. In–Zn and In–Ga–Zn oxides read 0.45 to 0.75, and no oxide of Hf or Zr could be checked. Other temperatures are nearly unchecked, and the cold values can be much lower still, as Si₃N₄'s was at 100 K.", "at_300_k_w_per_m_k": 0.571, "along_x_y_and_z_at_300_k_w_per_m_k": [0.548, 0.6, 0.564], "by_temperature_w_per_m_k": {"100 K": 0.323, "150 K": 0.415, "200 K": 0.483, "250 K": 0.534, "300 K": 0.571, "400 K": 0.619, "500 K": 0.646, "600 K": 0.663}}, "dielectric_response": {"method": "Perturbation theory in r²SCAN+rVV10 by our DFT code, on a shifted 2×2×2 mesh, with the ions' part from the harmonic modes at Γ. One soft mode can dominate that part in a cell.", "known_error": "These weren't themselves checked against measurements. In 356 oxide cells both constants were a median 2% above those of a method in VASP, whose static constant erred by about 25% against measured oxides. That one was 1.6 to 1.8 times too high for five of nine films with much La or Zr, and only 0.4 to 0.6 of the four highest measured constants, those of Nb₂O₅, SrTa₂O₆, LaLuO₃ and a bismuth borate.", "electronic_dielectric_constant": 3.8, "static_dielectric_constant": 15.5, "mean_born_charges_e": {"Ba": 2.9, "Ge": 3.84, "La": 4.24, "O": -2.25, "Ta": 5.25}}, "run_times": ["r²SCAN+rVV10 relaxation, perturbation theory with a field and Allen–Feldman sums in our DFT code (98 atoms): 666 s on 16 vCPUs (AMD EPYC)."]}